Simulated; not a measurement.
{"formula": "Ca2MnFeO5", "space_group": "Pnma", "property": "Bader charges", "method": {"name": "r²SCAN+U (U = 1.7 eV on Mn and 2.5 eV on Fe), with Bader's analysis of the density", "program": "our DFT code", "known_error": "In our tests on over 100 crystals, our DFT code's and VASP's mean charges of an element differed by 0.01 e in the median, and by about 0.3 e at most, in perchlorates, where our DFT code's match a calculation with all the electrons."}, "notes": ["A Bader charge is not an oxidation state: in a salt it's usually smaller, and in an alloy it also counts how the atoms share the space.", "Our own script averages the atoms' charges, and gives any maximum of the density on a bond between two like atoms of a non-metal or metalloid to those atoms.", "The remaining notes are on the crystal's structure and ground state.", "In our tests on oxides, the gap in r²SCAN with a U missed measured ones by 0.5 eV on average, and was about as often too wide as too narrow.", "r²SCAN+U can choose the wrong magnetic order, or give one to a crystal that really has none."], "values": {"mean_charges_e": {"Ca": 1.59, "Mn": 1.82, "Fe": 1.74, "O": -1.35}, "mean_basin_volumes_Å3": {"Ca": 11.6, "Mn": 7.6, "Fe": 10.0, "O": 14.0}}, "structure": {"cell": {"a": 5.283, "b": 15.433, "c": 5.426}, "sites": [["Ca", "8d", 0.0228, 0.1109, 0.4804], ["Mn", "4a", 0, 0, 0], ["Fe", "4c", 0.0534, 0.25, 0.9404], ["O", "4c", 0.4121, 0.25, 0.8854], ["O", "8d", 0.0288, 0.6425, 0.9319], ["O", "8d", 0.226, 0.5142, 0.2749]], "relaxed_in": "r²SCAN+U (U = 1.7 eV on Mn and 2.5 eV on Fe)", "starting_structure": "a calculated one from the Materials Project"}, "ground_state": {"method": "r²SCAN+U", "program": "our DFT code", "energy_above_hull_meV_per_atom": 6, "magnetic_order": "antiferromagnetic"}, "run_times": {"this_property": ["Our DFT code, r²SCAN+U single point with Bader charges (36 atoms, 100 k-points, spin-polarised): 78 s on 16 vCPUs (AMD EPYC)."]}}